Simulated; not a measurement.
{"formula": "Na2Cd2OsO6", "space_group": "C2/m", "property": "effective masses", "method": {"name": "r²SCAN without spin–orbit coupling or phonons, as the bare bands' conductivity masses, averaged over each edge's carriers at 300 K", "program": "The DFT code and BoltzTraP2 26.3.1", "known_error": "We have no test on magnets, whose masses depend strongly on the functional."}, "notes": ["A carrier's mass is the harmonic mean over directions.", "The distance to the next band is the least at one k-point, among the states within 0.1 eV of the edge.", "The masses are averaged over magnetic domains.", "Spin–orbit coupling on its heavy atoms can change the masses markedly.", "The moments are held in their order, which a real crystal may have lost at 300 K. Another order, even of nearly the same energy, can halve or double a heavy mass.", "The remaining notes are on the crystal's structure and ground state.", "The ground state's two gaps alone don't show whether spin–orbit coupling has inverted the bands.", "The magnetic orders were compared without spin–orbit coupling, which is strong on Os, and can change which is lowest.", "r²SCAN can choose the wrong magnetic order, or give one to a crystal that really has none."], "caution": "Some of these results are doubtful; see the notes after them.", "values": {"electron_mass_mₑ": 0.75, "electron_masses_by_direction_mₑ": {"along b": 0.43, "at 3° from a": 0.63, "at 3° from the normal to the ab plane": 8.5}, "electron_density_of_states_mass_mₑ": 2.2, "effective_density_of_conduction_states_at_300_K_per_cm3": 8.3e+19, "distance_to_the_next_conduction_band_of_its_spin_eV": 0.63, "hole_mass_mₑ": 1.0, "hole_masses_by_direction_mₑ": {"along b": 0.7, "along a": 0.71, "normal to the ab plane": 22}, "hole_density_of_states_mass_mₑ": 4.6, "effective_density_of_valence_states_at_300_K_per_cm3": 2.5e+20, "distance_to_the_next_valence_band_of_its_spin_eV": 0.03}, "structure": {"cell": {"a": 5.812, "b": 9.514, "c": 5.722, "beta": 110.17}, "sites": [["Na", "4g", 0, 0.1707, 0], ["Cd", "4h", 0, 0.342, 0.5], ["Os", "2c", 0, 0, 0.5], ["O", "4i", 0.2067, 0, 0.2938], ["O", "8j", 0.2055, 0.1447, 0.7016]], "relaxed_in": "r²SCAN", "starting_structure": "a calculated one from the Alexandria database"}, "ground_state": {"method": "r²SCAN", "program": "dft", "energy_above_hull_meV_per_atom": 83, "magnetic_order": "antiferromagnetic"}, "notes_on_the_results": {"notes": ["HSE06 puts a band edge in another valley, so the masses may differ from these.", "The gap of these bands, 0.11 eV, is well under HSE06's, 1.17, but HSE06 can overstate the gaps of such compounds, so either may be the nearer.", "The real crystal may be a metal, without these band edges.", "The magnetic cell is twice as large as the crystal's primitive cell. That folds the bands, so the next band can be the same one, brought from another wavevector.", "The remaining notes are on the crystal's structure and ground state.", "In its magnetic order, a distortion strains the crystal by up to 0.3% and shifts atoms by up to 0.02 Å, which is averaged out in the structure that is given.", "Without a U, the gap in r²SCAN of a compound with moments on an open d shell can be several times too narrow."]}, "run_times": {"this_property": ["r²SCAN single point with band energies, 6 runs (22 atoms, 140 k-points, spin-polarised): from 36 s (bands at 2 k-points) to 1.8 min (bands at 320 k-points) on 16 vCPUs (Intel Xeon), summing to 7.4 min.", "BoltzTraP2, band interpolation and Boltzmann transport (22 atoms, 6 bands, 592 irreducible k-points): 10 s on 4 vCPUs (AMD EPYC).", "Together these used 2.0 vCPU-hours."]}}